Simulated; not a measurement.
{"title": "F• taking H from (*C)₂(*CH)CH, on diamond(100)-(2×1), with one H on each dimer atom", "sort": "abstraction by a radical", "process": "chemical etching, by neutral molecules or atoms in a vacuum, with no ions, light or solvent", "equation": "(*C)₂(*CH)CH + F(g) → (*C)₂(*CH)C• + HF(g)", "notation": "A star marks an atom that is bound to the rest of the solid, a dot a dangling bond, and (g) one molecule or atom in the gas.", "surface": "diamond(100)-(2×1), with one H on each dimer atom.", "molecules": ["F, fluorine atom"], "series": [{"series": "A radical takes an atom from the surface (the surface: diamond(100)-(2×1), with one H on each dimer atom; the site: 1; the bond: to H; the atom's end groups: H; the atom's bonds to the solid: 3)", "what_changes": "the etchant", "here": "F"}, {"series": "A radical takes an atom from the surface (the etchant: F; the atom's end groups: H; the atom's bonds to the solid: 3; the kind of bond: an end group's)", "what_changes": "the surface and its site", "here": "diamond(100)-(2×1), with one H on each dimer atom; site 1; (*C)₂(*CH)CH; bond to H"}], "method": {"slab": "The slab was cut from the bulk crystal, with 8 atomic layers and a back of H-ended dimers. The lowest 3 layers and their H are held. For this record DFT relaxed all but the 64 held atoms of the slab's 160 (C₁₂₈H₃₂), in a periodic cell of 10.06 by 10.06 Å at 90° (1.01 nm²) that is 22.5 Å high.", "dft": "Plane-wave PAW DFT, with a cutoff of 570 eV (around which the plane waves fade out), a 2×2 mesh of k-points shifted from Γ by 0.5 and 0.5 of a step, Gaussian smearing of 0.01 eV and a dipole correction. Each gas is one molecule in a box, at the same cutoff. Structures were converged on r²SCAN+rVV10's own forces, to 0.03 eV/Å unless a doubt says otherwise, by our optimiser, in which a learned potential only chooses the next point. Each energy is then a single point with a search for lower electronic states, magnetic ones included. The values in HSE06-D3(BJ), rev-vdW-DF2, RPBE and ωB97M-V are such single points on r²SCAN+rVV10's structures, and not those methods' own minima or saddles. RPBE has no dispersion term, so can put a state that dispersion binds, as it does a large adsorbed molecule, far too high.", "search": "Paths were searched with the potential PET-MAD (PET-MAD-S 1.6, learned from r²SCAN without spin), with D3(BJ) added. From 1 choice of reacting atoms it relaxed 240 poses with the bonds half made, tried to climb from 4 of them to saddles, and drove the bonds from 30 other starts, and found 30 paths, repeats included. 2 of the lowest paths were then tried in DFT. A path, or another reaction altogether, may exist. Beside those counts, a second search from 24 new starts, with another learned potential, offered DFT one further path. The lowest product was also sought by a second search, from new starts.", "zero_point_terms": "They are harmonic, from the vibrations of 7 atoms at and around the reacting bonds, with all the others held.", "warnings": "The optimiser's points go through the program's interface for dynamics, which can warn of a trajectory's energy whenever the search jumps to an unrelated structure. A real change of electronic state at a given structure shows against its single point, and is then listed as a doubt."}, "known_errors": ["For five abstractions of H from silanes and germane by H or Br atoms in the gas, whose measured activation energies are 0.03 to 0.22 eV, r²SCAN+rVV10 and HSE06-D3(BJ) gave no barrier, and CCSD(T) on r²SCAN+rVV10's paths was 67% too low, so all missed our mark.", "In a random 44 steps with a whole barrier, a harder search from another seed moved that by a mean 0.04 eV (3%), and lowered no highest saddle by over 0.05 eV, but in two it found only a barrier 0.3 or 0.5 eV (5 or 48%) higher. Of eight with a partial or stray path, it lowered one by 1.05 eV (75% of those barriers' mean). Of 11 with no barrier, it gave a saddle in one. ", "Energies are electronic ones, extrapolated to no smearing, with no zero-point, thermal or entropy terms and no spin–orbit coupling. They hold for this slab and coverage, and the slab's size wasn't varied for this case."], "doubts": ["Semilocal DFT spreads an unpaired electron too widely, which usually lowers a radical's barriers, and can remove them.", "Some of these results are doubtful; see the notes after them."], "reacting_bonds": {"mechanism_searched": "The radical takes H from C, and leaves with it.", "where_the_product's_search_began": "directly", "bonds_to_form": ["F161–H145"], "bonds_to_break": ["C113–H145"]}, "outcome": "No path for this step was found, so the barrier is unknown. The search ended thus: “It reacted in another way first.” The product is the lowest that a separate search with the potential found, relaxed by DFT.", "values": [{"quantity": "barrier", "definition": "No path was found.", "eV": null}, {"quantity": "reaction energy", "definition": "The energy of the products apart less that of the reactants apart. It's negative where the step releases energy.", "eV": {"r²SCAN+rVV10": -1.43, "HSE06-D3(BJ)": -1.3, "rev-vdW-DF2": -1.57, "RPBE": -1.53, "ωB97M-V": -1.22}, "agreement": "The slab's 4 methods with dispersion agree on the sign, and span 0.35 eV, or 24% of r²SCAN+rVV10's value. RPBE, without dispersion, has the same sign as r²SCAN+rVV10.", "zero_point_term_to_add_eV": {"r²SCAN+rVV10": -0.09}}], "states": {"about": "All of these are r²SCAN+rVV10's, unless a key names another method. An atom's number is its place in the cell, and a bonded neighbour is any atom within about 1.3 times the sum of the covalent radii, which at a saddle can be a mere contact. Stiff vibrations are the harmonic ones above 1300 cm⁻¹, of the atoms around the reacting bonds alone. Atoms' moments are Hirshfeld's. A slab's gap and edges are those of the whole thin slab at its k-points, surface states and underside included, so they aren't the material's own. Those points omit Γ, so they can overstate even the slab's gap, and serve only to compare states. Where a molecule has no bound empty level, its LUMO is a state of its box. The dipole is the whole cell's, and is positive where its positive end is on top.", "in_order": [{"state": "the surface before the step", "is": "a minimum", "lengths_Å": {"C113–H145": 1.09}, "stiff_vibrations_per_cm": [3018, 3032], "bonded_neighbours_Å": {"C113": "H145 1.09, C98 1.54, C102 1.54, C116 1.62", "H145": "C113 1.09"}, "bader_charges_e": {"C113": 0.01, "H145": -0.03}, "gap_eV": {"r²SCAN+rVV10": 4.38, "HSE06-D3(BJ)": 4.71}, "band_edges_from_the_vacuum_eV": {"r²SCAN+rVV10": {"highest_filled": -4.65, "lowest_empty": -0.27}, "HSE06-D3(BJ)": {"highest_filled": -5.1, "lowest_empty": -0.39}}, "dipole_e_Å": 0.0}, {"state": "the arriving gas", "is": "an atom of F", "bonded_neighbours_Å": {"F161": "none"}, "bader_charges_e": {"F161": 0.0}, "moments_muB": {"molecule": 1.0, "F161": 1.0}}, {"state": "the surface after the step", "is": "a minimum", "stiff_vibrations_per_cm": [3021], "bonded_neighbours_Å": {"C113": "C98 1.50, C102 1.51, C116 1.59"}, "bader_charges_e": {"C113": -0.09}, "moments_muB": {"cell": 1.0, "C113": 0.65}, "gap_eV": {"r²SCAN+rVV10": 2.61, "HSE06-D3(BJ)": 3.33}, "band_edges_from_the_vacuum_eV": {"r²SCAN+rVV10": {"highest_filled": -4.32, "lowest_empty": -1.71}, "HSE06-D3(BJ)": {"highest_filled": -4.76, "lowest_empty": -1.43}}, "dipole_e_Å": -0.07}, {"state": "the leaving gas", "is": "a molecule of HF", "lengths_Å": {"F161–H145": 0.92}, "stiff_vibrations_per_cm": [4095], "bonded_neighbours_Å": {"H145": "F161 0.92", "F161": "H145 0.92"}, "bader_charges_e": {"H145": 0.72, "F161": -0.72}, "homo_lumo_gap_eV": {"r²SCAN+rVV10": 9.74, "HSE06-D3(BJ)": 10.74}}]}, "structures": {"about": "Positions in Å of the reacting groups and the atoms that hold them, with the vacuum along +z. The minima and saddles are r²SCAN+rVV10's. The slab is periodic in its plane, so two bonded atoms may be printed a cell apart.", "the surface before the step": "C98 6.29 8.74 12.31; C102 8.80 8.74 12.31; C113 7.55 8.38 13.12; C116 7.55 6.75 13.10; H145 7.55 8.79 14.13", "the surface after the step": "C98 6.29 8.75 12.32; C102 8.80 8.75 12.32; C113 7.55 8.35 13.04; C116 7.55 6.76 13.10"}, "notes_on_the_results": {"doubts": ["One of the potential's lowest adsorbed complexes reacted as DFT relaxed it, by this step or another, so there may be a way with no barrier."]}, "run_times": ["search for the step's paths with the learned potential PET-MAD and D3(BJ), 2 runs (161 atoms): 1,079 to 2,318 s each on 16 vCPUs (AMD EPYC, Intel Xeon).", "starts for a second search with the learned potential PET-MAD and D3(BJ), 2 runs (161 atoms): 220 to 263 s each on 8 vCPUs (AMD EPYC).", "searches for saddles and their ends with a learned potential, and not DFT, 2 runs (161 atoms): 8 to 9 s each on one shared H100.", "single points on a second search's paths with the learned potential PET-MAD and D3(BJ), 2 runs (161 atoms): 51 to 57 s each on 4 vCPUs (Intel Xeon).", "r²SCAN+rVV10 relaxation, with the learned potential PET-MAD choosing the steps, 7 runs (159 to 161 atoms): 66 to 1,138 s each on 16 vCPUs (AMD EPYC, Intel Xeon).", "r²SCAN+rVV10 single point, with a search for lower electronic states, 7 runs (159 to 161 atoms): 130 to 286 s each on 16 vCPUs (AMD EPYC, AMD EPYC 9755, Intel Xeon).", "r²SCAN+rVV10 relaxation of a molecule in the DFT code, with the learned potential PET-MAD choosing the steps, 2 runs (1 to 2 atoms): 19 to 40 s each on 8 vCPUs (AMD EPYC, Intel Xeon).", "r²SCAN+rVV10 single point of a molecule in the DFT code, with a search for lower electronic states, 2 runs (1 to 2 atoms): 18 to 22 s each on 8 vCPUs (AMD EPYC, AMD EPYC 9755).", "r²SCAN+rVV10 search for saddles and their ends in the DFT code, with the learned potential PET-MAD choosing the steps, 2 runs (161 atoms): 3,870 to 6,613 s each on 16 vCPUs (AMD EPYC, Intel Xeon).", "search for the lowest product with the learned potential PET-MAD and D3(BJ) (161 atoms): 110 s on 16 vCPUs (Intel Xeon).", "first guesses at the step's saddles with the learned potential PET-MAD and D3(BJ) (161 atoms): 164 s on 16 vCPUs (Intel Xeon).", "relaxations with a learned potential, and not DFT (159 atoms): 10 s on one shared H100.", "checks of the proposed structures with the learned potential PET-MAD and D3(BJ) (161 atoms): 42 s on 8 vCPUs (AMD EPYC).", "rev-vdW-DF2 single point of a molecule in the DFT code, with a search for lower electronic states, 2 runs (1 to 2 atoms): 13 to 17 s each on 8 vCPUs (AMD EPYC).", "RPBE single point of a molecule in the DFT code, with a search for lower electronic states, 2 runs (1 to 2 atoms): 7 to 8 s each on 8 vCPUs (AMD EPYC).", "HSE06-D3(BJ) single point of a molecule in the DFT code, with a search for lower electronic states, 2 runs (1 to 2 atoms): 10 to 44 s each on 8 vCPUs (AMD EPYC, Intel Xeon).", "ωB97M-V single point of a molecule in the DFT code, with a search for lower electronic states, 2 runs (1 to 2 atoms): 30 to 36 s each on 8 vCPUs (AMD EPYC).", "rev-vdW-DF2 single point, with a search for lower electronic states, 2 runs (159 to 160 atoms): 98 to 99 s each on 16 vCPUs (AMD EPYC, Intel Xeon).", "RPBE single point, with a search for lower electronic states, 2 runs (159 to 160 atoms): 102 to 142 s each on 16 vCPUs (AMD EPYC, Intel Xeon).", "HSE06-D3(BJ) single point, with a search for lower electronic states, 2 runs (159 to 160 atoms): 22 to 23 s each on one H100.", "ωB97M-V single point, with a search for lower electronic states, 2 runs (159 to 160 atoms): 44 to 49 s each on one H100.", "r²SCAN+rVV10 force constants by finite differences in the DFT code, 2 runs (159 to 160 atoms): 710 to 796 s each on 16 vCPUs (Intel Xeon).", "r²SCAN+rVV10 force constants by finite differences in the DFT code, 2 runs (1 to 2 atoms): 24 to 31 s each on 8 vCPUs (AMD EPYC)."]}